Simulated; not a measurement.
{"formula": "KLuCuS3", "space_group": "Cmcm", "property": "band gap", "method": {"name": "HSE06, without phonons or spin–orbit coupling", "program": "dft", "known_error": "We have no test on such magnets, and in our tests on 44 magnetic insulators of 3d metals HSE06 missed the measured gap by 0.7 eV on average."}, "notes": ["Whether the gap is direct is judged in the zone of the magnetic cell, which is twice as large as the crystal's primitive cell and folds its bands."], "caution": "The crystal's structure or ground state is in some doubt; see the notes after the results.", "structure": {"cell": {"a": 3.86, "b": 13.821, "c": 10.298}, "sites": [["K", "4c", 0, 0.2579, 0.25], ["Lu", "4a", 0, 0, 0], ["Cu", "4c", 0, 0.5401, 0.25], ["S", "4c", 0, 0.947, 0.25], ["S", "8f", 0, 0.375, 0.5606]], "relaxed_in": "r²SCAN", "starting_structure": "a calculated one from the Open Quantum Materials Database"}, "values": {"band_gap_eV": 0.32, "gap_type": "indirect", "least_direct_gap_eV": 0.73, "sizes_of_the_largest_moments_within_atomic_spheres_μB": {"Cu": 0.46, "S": 0.13}}, "ground_state": {"method": "r²SCAN", "program": "dft", "energy_above_hull_meV_per_atom": 67, "band_gap_eV": 0.0, "magnetic_order": "antiferromagnetic"}, "notes_on_the_results": {"notes": ["The remaining notes are on the crystal's structure and ground state.", "DFT often gives a metal weak moments that the real one lacks, so this one's may not be real."]}, "run_times": {"this_property": ["HSE06 single point with band energies, 2 runs (24 atoms, 32 k-points, spin-polarised): 93 s (bands at 4 k-points) and 1.9 min (bands at 10 k-points) on 32 vCPUs (Intel Xeon).", "PBEsol+U single point (24 atoms, 6 k-points, spin-polarised): 21 s on 4 vCPUs (Intel Xeon).", "HSE06 single point (24 atoms, 32 k-points, spin-polarised): 84 s on 32 vCPUs (Intel Xeon).", "Together these used 2.6 vCPU-hours."]}}